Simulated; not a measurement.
{"formula": "Mn4CoPt15", "space_group": "P4/mmm", "property": "plasma frequency and Fermi velocity", "method": {"name": "r²SCAN", "program": "The DFT code and BoltzTraP2 26.3.1", "known_error": "In our tests on 28 metals, its plasma frequencies missed the measured ones by 13% in the median and were mostly too high, most of all in the magnets Fe and FeSn, at 1.7 and 2.6 times the measured."}, "notes": ["BoltzTraP2 interpolated the bands from 8330 irreducible k-points. The sums over the Fermi surface are at 300 K, without spin–orbit coupling. The plasma frequency is Drude's, unscreened. All electrons are taken to have one mean free path λ, which isn't calculated. Correlations that make electrons heavier are left out.", "These are the figures of the magnetic order that is given, and can change much with that order.", "The remaining notes are on the crystal's structure and ground state.", "r²SCAN puts the magnetic metals Cr, Fe and Co too low in energy beside many of their compounds, so one that has been made can seem unstable, most of all where that element is among its competing phases.", "r²SCAN can give a metal moments that are too large, or that the real one lacks, and can choose the wrong order."], "values": {"plasma_frequency_eV": 5.45, "rms_fermi_velocity_1e5_m_per_s": 4.82, "resistivity_times_mean_free_path_1e-16_ohm_m2": 8.98, "lowest_plasma_frequency_eV": 5.11, "highest_plasma_frequency_eV": 5.62, "resistivity_times_mean_free_path_along_best_axis_1e-16_ohm_m2": 8.46, "resistivity_times_mean_free_path_along_worst_axis_1e-16_ohm_m2": 10.3, "spin_polarisation_of_current_percent": 26}, "structure": {"cell": {"a": 3.897, "c": 19.562}, "sites": [["Mn", "2g", 0, 0, 0.1997], ["Mn", "2g", 0, 0, 0.3997], ["Co", "1a", 0, 0, 0], ["Pt", "1c", 0.5, 0.5, 0], ["Pt", "2e", 0, 0.5, 0.5], ["Pt", "2h", 0.5, 0.5, 0.1988], ["Pt", "2h", 0.5, 0.5, 0.3996], ["Pt", "4i", 0, 0.5, 0.0981], ["Pt", "4i", 0, 0.5, 0.2994]], "relaxed_in": "r²SCAN", "starting_structure": "a guess, made by putting other elements into another crystal's structure, and relaxing or resizing it with learned potentials"}, "ground_state": {"method": "r²SCAN", "program": "dft", "energy_above_hull_meV_per_atom": 2, "magnetic_order": "ferromagnetic"}, "notes_on_the_results": {"notes": ["The plasma frequency is 5.62 eV in the ab plane and 5.11 along c, with a root mean square of 5.45.", "The resistivity times λ is 8.46 × 10⁻¹⁶ Ω m² in the ab plane and 10.3 along c, with a harmonic mean of 8.98.", "The mean plasma frequency is 4.34 eV for the majority spin and 3.31 eV for the minority spin, which add in squares. In these sums the two spins have 0.43 and 0.30 states per eV and atom, with root-mean-square velocities of 4.99 and 4.56 × 10⁵ m/s. With one relaxation time, the current's spin polarisation is 26%, in favour of the majority spin."]}, "run_times": {"this_property": ["r²SCAN single point with band energies, 81 runs (20 atoms, 864 k-points, spin-polarised): from 46 s (bands at 84 k-points) to 6.8 min (bands at 203 k-points) on 16 vCPUs, summing to 3.1 h.", "BoltzTraP2, band interpolation and Boltzmann transport, 6 runs (20 atoms): from 11 s (29 bands, 44 irreducible k-points) to 1.9 min (30 bands, 3,150 irreducible k-points) on 4 vCPUs (Intel Xeon), summing to 3.6 min.", "BoltzTraP2, band interpolation and Boltzmann transport (20 atoms, 30 bands, 8,330 irreducible k-points): 7.8 min on 32 vCPUs (AMD EPYC).", "Together these used 55 vCPU-hours."]}}